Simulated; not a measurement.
{"formula": "ZnTiN2", "space_group": "Pna2_1", "property": "effective masses", "method": {"name": "r²SCAN without spin–orbit coupling or phonons, as the bare bands' conductivity masses, averaged over each edge's carriers at 300 K", "program": "The DFT code and BoltzTraP2 26.3.1", "known_error": "In our tests against HSE06 with spin–orbit coupling, r²SCAN's mean masses were 8% off for the electrons of 12 semiconductors and 13% off for the holes of nine, which were mostly too light."}, "notes": ["A carrier's mass is the harmonic mean over directions.", "The distance to the next band is the least at one k-point, among the states within 0.1 eV of the edge.", "Coordinates of k are in the reciprocal axes of the conventional cell.", "The remaining notes are on the crystal's structure and ground state.", "The gap in r²SCAN is typically 20 to 30% too narrow, by our tests."], "caution": "The crystal's structure or ground state is in some doubt; see the notes after the results.", "structure": {"cell": {"a": 5.653, "b": 6.525, "c": 5.189}, "sites": [["Zn", "4a", 0.0867, 0.124, 0], ["Ti", "4a", 0.0835, 0.6258, 0.0008], ["N", "4a", 0.0709, 0.6147, 0.6301], ["N", "4a", 0.0896, 0.1349, 0.6058]], "relaxed_in": "r²SCAN", "starting_structure": "a calculated one from the Materials Project"}, "values": {"electron_mass_mₑ": 1.1, "electron_masses_by_direction_mₑ": {"along b": 1.0, "along c": 1.1, "along a": 1.3}, "electron_density_of_states_mass_mₑ": 1.7, "effective_density_of_conduction_states_at_300_K_per_cm3": 5.4e+19, "conduction_bottom_at": "near k = (0.2, 0, 0)", "distance_to_the_next_conduction_band_eV": 0.17, "hole_mass_mₑ": 1.7, "hole_masses_by_direction_mₑ": {"along c": 0.72, "along b": 3.3, "along a": 9.1}, "hole_density_of_states_mass_mₑ": 5.8, "effective_density_of_valence_states_at_300_K_per_cm3": 3.5e+20, "valence_top_at": "near k = (0.11, 0.5, 0.44)", "distance_to_the_next_valence_band_eV": 0.0}, "ground_state": {"method": "r²SCAN", "program": "dft", "energy_above_hull_meV_per_atom": 0, "magnetic_order": "none"}, "notes_on_the_results": {"notes": ["The remaining notes are on the crystal's structure and ground state.", "Only estimates put some other structures of this formula higher, so one may still be lower. They rest partly on a stored DFT result in the DFT code's r²SCAN, and partly on a structure that a learned potential relaxed, and DFT didn't."]}, "run_times": {"this_property": ["r²SCAN single point with band energies, 2 runs (16 atoms, 48 k-points): 9 s (bands at 2 k-points) and 20 s (bands at 63 k-points) on 4 vCPUs (AMD EPYC).", "r²SCAN single point with band energies, 5 runs (16 atoms, 48 k-points): from 15 s (bands at 252 k-points) to 21 s (bands at 320 k-points) on 16 vCPUs (AMD EPYC), summing to 90 s.", "BoltzTraP2, band interpolation and Boltzmann transport (16 atoms, 8 bands, 794 irreducible k-points): 27 s on 4 vCPUs (AMD EPYC).", "Together these used 28 vCPU-minutes."]}}